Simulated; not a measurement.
{"formula": "C12H17NS2", "space_group": "P2_1", "property": "orbital make-up of the electronic states", "method": {"name": "r²SCAN+rVV10, with Löwdin's projections of the states", "program": "our DFT code", "known_error": "In our tests on 61 crystals, our DFT code and VASP agreed within 0.05 eV on a centre and 1 point on a share nine times in ten, but another choice of orbitals often changes a share by 10 to 60% of itself, and typically moves a centre by 0.1 eV, or by 0.3 for an early metal's d and 0.7 for a metal's p."}, "notes": ["Our DFT code projects the states on free atoms' orbitals, made orthogonal by Löwdin's method, and our own script averages over energy, so counts and shares are approximate.", "A shell's centre is the mean energy of the middle 80% of its filled states, over all its element's atoms, and its marks are the means around their 10% and 90% points. Its count includes its share of the bonds, so a formally empty shell has one too.", "Energies are from the valence-band top, and states are counted down to −12 eV. A shell may have gaps between its marks, so its centre is a mean and needn't be a level. Weight in a distant band can pull a mark far out, and the centre too.", "The shares of the highest filled and the lowest empty state are means over any states that are degenerate with them. Those within 0.3 eV can differ, since a flatter band nearby can outweigh that state.", "The rest of the states lies in shells that aren't named, such as most elements' outer s, or in no orbital, as between the atoms.", "The remaining notes are on the crystal's structure and ground state.", "In a crystal of molecules, the gap in r²SCAN+rVV10 was typically 35 to 45% narrower than by G₀W₀ in our tests."], "caution": "Some of these results are doubtful; see the notes after them.", "structure": {"cell": {"a": 8.618, "b": 5.507, "c": 12.647, "beta": 106.24}, "sites": [["C", "2a", 0.0097, 0, 0.3556], ["C", "2a", 0.0046, 0.3124, 0.7364], ["C", "2a", 0.1479, 0.4546, 0.9596], ["C", "2a", 0.2373, 0.4011, 0.5932], ["C", "2a", 0.2522, 0.7902, 0.8625], ["C", "2a", 0.2741, 0.5633, 0.9133], ["C", "2a", 0.3184, 0.6114, 0.5503], ["C", "2a", 0.3573, 0.8708, 0.8046], ["C", "2a", 0.4112, 0.4294, 0.9123], ["C", "2a", 0.4182, 0.3004, 0.2814], ["C", "2a", 0.4827, 0.0112, 0.1447], ["C", "2a", 0.4881, 0.7295, 0.797], ["H", "2a", 0.0121, 0.2552, 0.5275], ["H", "2a", 0.0495, 0.6686, 0.6795], ["H", "2a", 0.073, 0.656, 0.2944], ["H", "2a", 0.1376, 0.0426, 0.3923], ["H", "2a", 0.1284, 0.2465, 0.7659], ["H", "2a", 0.1228, 0.567, 0.0244], ["H", "2a", 0.1466, 0.897, 0.8635], ["H", "2a", 0.1854, 0.2749, 0.9939], ["H", "2a", 0.2752, 0.2321, 0.5624], ["H", "2a", 0.2839, 0.3973, 0.683], ["H", "2a", 0.2795, 0.7869, 0.5744], ["H", "2a", 0.2876, 0.6075, 0.4604], ["H", "2a", 0.2878, 0.2809, 0.245], ["H", "2a", 0.3361, 0.0428, 0.7613], ["H", "2a", 0.3809, 0.8988, 0.1485], ["H", "2a", 0.4324, 0.2557, 0.954], ["H", "2a", 0.4446, 0.4876, 0.3097], ["N", "2a", 0.0604, 0.419, 0.5579], ["S", "2a", 0.0495, 0.932, 0.1441], ["S", "2a", 0.4618, 0.097, 0.4013]], "relaxed_in": "r²SCAN+rVV10", "starting_structure": "a measured one from the Crystallography Open Database"}, "values": {"filled_shells": {"C 2p": {"electrons_per_atom": 2.9, "centre_eV": -5.42, "lower_mark_eV": -9.5, "upper_mark_eV": -2.0}, "H 1s": {"electrons_per_atom": 0.7, "centre_eV": -6.02, "lower_mark_eV": -10.6, "upper_mark_eV": -3.0}, "N 2p": {"electrons_per_atom": 3.9, "centre_eV": -4.29, "lower_mark_eV": -9.4, "upper_mark_eV": -0.3}, "S 3p": {"electrons_per_atom": 4.0, "centre_eV": -2.45, "lower_mark_eV": -6.3, "upper_mark_eV": -0.3}}, "shares_within_0.3_eV_of_the_valence_band_top_percent": {"S 3p": 49, "N 2p": 25, "C 2p": 17, "H 1s": 5, "the rest": 4}, "shares_within_0.3_eV_of_the_conduction_band_bottom_percent": {"C 2p": 77, "S 3p": 9, "H 1s": 4, "the rest": 10}, "shares_of_the_highest_filled_state_percent": {"S 3p": 36, "N 2p": 34, "C 2p": 20, "H 1s": 6, "the rest": 4}, "shares_of_the_lowest_empty_state_percent": {"C 2p": 75, "S 3p": 10, "H 1s": 4, "the rest": 11}}, "ground_state": {"method": "r²SCAN+rVV10", "program": "our DFT code", "energy_above_hull_meV_per_atom": 135, "magnetic_order": "none"}, "notes_on_the_results": {"notes": ["What a shell has below the lowest energy that is counted, as in the 2s bands of N, O and F, is left out, so its count can be short. That limit may run through a band here, so the marks and centres of H 1s may depend on it."]}, "run_times": {"this_property": ["Our DFT code, r²SCAN+rVV10 single point with density of states (64 atoms, 45 k-points, 350-point k-mesh for the density of states): 2.9 min on 16 vCPUs (AMD EPYC)."]}}